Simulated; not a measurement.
{"formula": "Sr2ScWO6", "space_group": "P2_1/c", "property": "magnetic ordering temperature, exchange couplings and magnons", "method": {"name": "r²SCAN+U (U = 3 eV on W) fit to collinear orders' energies, with a classical Monte Carlo", "program": "The DFT code and UppASD 6.0.2", "known_error": "On oxides and fluorides with a U it was mostly too low, and came within a quarter of the measured ordering temperature for 7 of 9 in our first test but only 1 of 11 in a second, where it gave 0.1 to 2 times the measured one, and it was far too high for a ferromagnetic iodide."}, "notes": ["The couplings are from the energies of collinear orders, with the relaxed crystal held. 17 runs were made, in cells of up to 40 atoms. The k-meshes have 16 to 36 points.", "The magnons are from linear spin-wave theory without anisotropy.", "The Curie–Weiss temperature is much rougher than an ordering temperature, and can have the wrong sign where couplings compete.", "A coupling's neighbours are the number of such pairs that an atom of its first site has, on average.", "With the same couplings, quantum spins S would have mean-field and Curie–Weiss temperatures (S + 1)/S times as large as these classical ones.", "With a U the couplings and magnons may still be too strong. Classical spins order too low, which can hide that in the temperature.", "The values leave out spin–orbit coupling.", "The remaining notes are on the crystal's structure and ground state.", "The gap in r²SCAN+U may be too narrow, but a U on Mo or W can also open a gap in a crystal that is really a metal.", "The magnetic orders were compared without spin–orbit coupling, which is strong on W, and can change which is lowest.", "r²SCAN+U can choose the wrong magnetic order, or give one to a crystal that really has none.", "A U can give moments to a compound with one d electron that really has none, as it does the metal SrVO₃, and VO₂, whose ions really pair."], "caution": "Some of these results are doubtful; see the notes after them.", "values": {"neel_temperature_K": 14, "mean_field_temperature_K": 23, "curie_weiss_temperature_K": 14, "model_keeps_the_order": true, "magnon_bandwidth_meV": 21, "fastest_magnon_speed_km_per_s": 5.1, "slowest_magnon_speed_km_per_s": 1.7, "mean_spins_with_what_they_induce_μB": {"W": 1.0}, "chief_couplings": [{"pair": "W–W", "distance_Å": 5.68, "neighbours": 4, "spins": "opposed", "J_meV": 0.86}, {"pair": "W–W", "distance_Å": 5.71, "neighbours": 4, "spins": "parallel", "J_meV": 1.19}, {"pair": "W–W", "distance_Å": 8.01, "neighbours": 2, "spins": "opposed", "J_meV": -1.2}, {"pair": "W–W", "distance_Å": 8.09, "neighbours": 2, "spins": "opposed", "J_meV": -1.11}]}, "structure": {"cell": {"a": 5.67, "b": 5.654, "c": 9.85, "beta": 124.75}, "sites": [["Sr", "4e", 0.2462, 0.0214, 0.7479], ["Sc", "2a", 0, 0, 0], ["W", "2d", 0.5, 0, 0.5], ["O", "4e", 0.1945, 0.2144, 0.4722], ["O", "4e", 0.268, 0.7323, 0.4734], ["O", "4e", 0.3064, 0.0082, 0.2546]], "relaxed_in": "r²SCAN+U (U = 3 eV on W)", "starting_structure": "a calculated one from the Alexandria database"}, "ground_state": {"method": "r²SCAN+U", "program": "dft", "energy_above_hull_meV_per_atom": 0, "magnetic_order": "antiferromagnetic"}, "notes_on_the_results": {"notes": ["They are fitted to E = −Σ J e·e over pairs of unit vectors, so a positive J favours parallel spins. There are 6 couplings, out to 8.1 Å, which take in those of longer bonds. Of the couplings, 2 are too small to tell from none, and taken as none. The fit has no separate term for one bond within that reach, at 8.01 Å, so its coupling is either missing or taken in by others. The fit misses the energies by 0.43 meV per spin, where those energies span 9.3 meV per spin. So large a misfit could hide weak couplings that matter, so the results are rough.", "All of one atom's couplings add up to: W +5.95 meV. In such a sum each counts as positive where it favours this order. In the model, parallel spins lie 1.2 meV per spin above this order, with the structure held.", "In the model this order is stable against every small turn, so no spiral, canting or other order lies lower.", "Couplings that oppose this order cancel 37% of those that favour it. The Monte Carlo's figure is sensitive to errors in that share.", "The remaining notes are on the crystal's structure and ground state.", "The crystal's relaxation began in space group P-1 with 20 atoms in the primitive cell, and ended within 0.03 Å of the higher symmetry of space group P2_1/c.", "The lowest calculated mixture of competing phases rests on the fitted energy of W, with which that metal's compounds are usually off by 0.1 eV for each of its atoms, and seldom by over 0.3. Alloys and other metal-rich compounds of W are left out in r²SCAN+U, and one of them might lower the mixture.", "Relaxing the crystal in its magnetic order failed or led to another order, so its structure is not its own minimum."]}, "run_times": {"this_property": ["r²SCAN+U single point, 16 runs (spin-polarised): from 14 s (20 atoms, 36 k-points) to 71 s (40 atoms, 16 k-points) on 16 vCPUs (Intel Xeon), summing to 8.3 min.", "r²SCAN+U single point (20 atoms, 36 k-points, spin-polarised): 18 s on 4 vCPUs (Intel Xeon).", "UppASD, classical Heisenberg Monte Carlo temperature scan with the model's ground state and spin waves (4 spins and 24 couplings per cell, supercells of some thousands of spins): 16 s on 16 vCPUs (Intel Xeon).", "Together these used 2.3 vCPU-hours."]}}